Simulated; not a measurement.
{"formula": "Eu2(CO3)2(C2O4)·2H2O", "space_group": "Amm2", "property": "electric field gradients and quadrupole couplings", "method": {"name": "r²SCAN", "program": "dft", "known_error": "In our tests on 74 crystals, none a known magnet or with a U, 83 quadrupole couplings lay typically 10% from the measured ones, but small ones can be far off, and in four salts with nearly degenerate d orbitals Fe's Mössbauer splittings were mostly 1.6 to 3 times too large."}, "notes": ["The gradients are for atoms at rest. Vzz is the tensor's principal value of largest size. A coupling is the size of eQVzz/h, for the isotope's tabulated quadrupole moment Q (Stone, IAEA, INDC(NDS)-0833, 2021). A site's number counts its element's sites in the structure's order.", "Spin–orbit coupling is left out, which can move the gradients at and beside Eu. In our tests it moved some heavy elements' by next to nothing, and Bi's in Bi₂Se₃ by over half.", "Our tests had no ²H. Where water or a CH₃, NH₃ or NH₄ group turns, a measured coupling is an average, and can be far smaller.", "The remaining notes are on the crystal's structure and ground state.", "r²SCAN puts Eu's filled 4f levels too high, which narrows the gap of a compound of divalent Eu or closes it, and its volume can be 5% too small. It also binds trivalent Eu too weakly, by about 0.6 eV for each Eu atom beyond its usual error, in our test against measurement.", "Beside the open 4f shell of trivalent Ce, Eu or Yb, the gap in r²SCAN usually opens at the 4f levels, and was 4 to 8 times too narrow in our tests on five oxides.", "r²SCAN can choose the wrong magnetic order, or give one to a crystal that really has none."], "caution": "The crystal's structure or ground state is in some doubt; see the notes after the results.", "values": {"sites": {"Eu": {"Vzz_1e21_V_per_m2": null}, "H1": {"Vzz_1e21_V_per_m2": 3.67, "asymmetry": 0.13, "isotope": "2H", "quadrupole_coupling_size_MHz": 0.254, "highest_NQR_line_MHz": 0.198}, "H2": {"Vzz_1e21_V_per_m2": 3.72, "asymmetry": 0.13, "isotope": "2H", "quadrupole_coupling_size_MHz": 0.257, "highest_NQR_line_MHz": 0.201}, "C1": {"Vzz_1e21_V_per_m2": 3.67, "asymmetry": 0.23}, "C2": {"Vzz_1e21_V_per_m2": 3.76, "asymmetry": 0.27}, "C3": {"Vzz_1e21_V_per_m2": 2.85, "asymmetry": 0.05}, "O1": {"Vzz_1e21_V_per_m2": -11.8, "asymmetry": 0.56, "isotope": "17O", "quadrupole_coupling_size_MHz": 7.3, "highest_NQR_line_MHz": 2.08}, "O2": {"Vzz_1e21_V_per_m2": -12.0, "asymmetry": 0.54, "isotope": "17O", "quadrupole_coupling_size_MHz": 7.43, "highest_NQR_line_MHz": 2.12}, "O3": {"Vzz_1e21_V_per_m2": -14.4, "asymmetry": 0.78, "Vzz_axis": "along a", "isotope": "17O", "quadrupole_coupling_size_MHz": 8.89, "highest_NQR_line_MHz": 2.44}, "O4": {"Vzz_1e21_V_per_m2": 10.3, "asymmetry": 0.54, "Vzz_axis": "towards a neighbouring C", "isotope": "17O", "quadrupole_coupling_size_MHz": 6.39, "highest_NQR_line_MHz": 1.83}, "O5": {"Vzz_1e21_V_per_m2": 11.2, "asymmetry": 0.58, "Vzz_axis": "towards a neighbouring C", "isotope": "17O", "quadrupole_coupling_size_MHz": 6.92, "highest_NQR_line_MHz": 1.96}}}, "structure": {"cell": {"a": 4.841, "b": 15.294, "c": 7.972}, "sites": [["Eu", "4d", 0, 0.2078, 0], ["H", "4d", 0, 0.0977, 0.4013], ["H", "4d", 0, 0.0975, 0.6038], ["C", "2a", 0, 0, 0.101], ["C", "2a", 0, 0, 0.9054], ["C", "4e", 0.5, 0.2289, 0.1906], ["O", "4d", 0, 0.0732, 0.1717], ["O", "4d", 0, 0.0731, 0.8341], ["O", "4d", 0, 0.1333, 0.5028], ["O", "4e", 0.5, 0.1872, 0.0493], ["O", "8f", 0.2665, 0.2492, 0.2525]], "relaxed_in": "r²SCAN", "starting_structure": "a measured one from the Crystallography Open Database"}, "ground_state": {"method": "r²SCAN", "program": "dft", "energy_above_hull_meV_per_atom": 15, "magnetic_order": "ferrimagnetic"}, "notes_on_the_results": {"notes": ["In 10²¹ V/m², Vzz comes out as +28.5 (asymmetry 0.50) at Eu. That isn't given as a value, since the f shell isn't half full, and this calculation can't be relied on for which of its orbitals are filled.", "The gradients are those of the magnetic state, whose order, uneven filling of the orbitals or slight distortion can give a site a gradient or an asymmetry that the structure's symmetry forbids. Where it makes a site's atoms differ, the largest is given. Vzz runs from +9.8 to +10.3 at O4 and from −11.2 to +28.5 at Eu. An NQR line leaves out the hyperfine field of that order, which would split it.", "The remaining notes are on the crystal's structure and ground state.", "Its Eu has a moment of about 6 μB, which marks it as trivalent, or nearly so. The real trivalent ion has no moment in its ground state, since its orbital moment, which is left out here, cancels its spin. r²SCAN also puts its one empty majority-spin 4f level at or just above the Fermi level, which closes any real gap or makes it far too narrow.", "Its opposed Eu moments are equal, as in an antiferromagnet, and it counts as ferrimagnetic only because the cell that was calculated lacks the symmetry that relates their sites in the structure that is given.", "In its magnetic order, a distortion shifts atoms by up to 0.10 Å, which is averaged out in the structure that is given."]}, "run_times": {"this_property": ["r²SCAN single point with electric field gradients, with its SCF unconverged (44 atoms, 96 k-points, spin-polarised): 13 min on 16 vCPUs (AMD EPYC).", "r²SCAN single point with electric field gradients (44 atoms, 96 k-points, spin-polarised): 11 min on 32 vCPUs (AMD EPYC).", "r²SCAN single point, with its SCF unconverged (44 atoms, 96 k-points, spin-polarised): 10 min on 16 vCPUs (AMD EPYC).", "r²SCAN single point (44 atoms, 96 k-points, spin-polarised): 49 min on 16 vCPUs (AMD EPYC).", "Together these used 25 vCPU-hours."]}}